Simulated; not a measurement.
{"material": "Bi on AlAs(110)", "family": "semiconductors under one contact", "design": {"semiconductor": "AlAs", "face": "(110)", "contact": "Bi"}, "name": "Bi on AlAs(110)", "semiconductor": "AlAs", "semiconductor_face": "(110)", "contact": "Bi", "contact_structure": "arsenic type", "contact_space_group": "R-3m", "spin": "none, so any magnetic order is left out", "terminating_element": null, "segregated_element": null, "method": "Periodic cells of alternating semiconductor and contact, each with two interfaces and its own orientation of the contact, which takes the strain. The learned potential PET-MAD chose each cell's endings and arrangement. Our DFT code then relaxed all but the semiconductor's middle in r²SCAN (PAW, 480 eV). A barrier joins r²SCAN's Fermi level to the bulk's HSE06 band edges through the electrostatic potential in that middle, with spin–orbit coupling in the valence edge. It and the interface energy are means of the cell's two interfaces. The interface energy is against the bulk semiconductor and the strained contact, whose strain energy is the learned potential's, at the chemical potentials given, which are in the middle of any range that is left free, and against the pure element for any added atoms. That with no reservoir has each cell at the potentials that favour it least, of those that the two crystals allow. A relaxation has settled once its forces are under 0.12 eV/Å and the next step promises under 0.03 eV, or once they are under 0.35 eV/Å and two steps have gained under 0.03 eV.", "check_against_measurements": {"summary": "The calculated electron barriers were compared with 84 published values, for cleanly laid metals and a few silicides on 16 semiconductors, and their difference between two semiconductors under one contact was 0.42 eV off (root mean square), or 0.38 eV without two partly finished cases. Diamond, SiC, GaN and ZnO were then set aside, as their barriers had been 0.6 to 1.2 eV off in separate checks of changing the contact, and on the other eleven it was 0.30 eV off, against 0.58 eV for predicting none, with barriers that were 0.16 eV too low on average, and nearly 0.4 eV on ZnS, ZnTe and CdTe. The difference between two contacts on one III–V crystal was worse than predicting none, and so was that between two nitrides or other such compounds on Si or Ge. On Ge, counting a later comparison, six of the seven contacts that were calculated under 0.35 eV measure 0.49 to 0.60. The ordered alloys, InAs, GaSb, AlSb, AlP, BP, BAs, BeTe, CdSe, the polar faces of CdS, compound contacts on any of these but Si and Ge, hole barriers, interface energies and the effect of changing the face are unchecked.", "properties": {"electron barrier": {"bar": "missed, with an error in a change of 0.42 eV, against a bar of 0.40 and 1.50 for predicting no change, once two partly finished cases are counted", "least_change_taken_as_resolved": "0.45 eV"}}, "failed": {"a barrier's change between two contacts on one III–V crystal": "an error in a change of 0.22 eV, against a bar of 0.40 and 0.17 for predicting no change", "a barrier's change between two nitrides or other such compounds on Si or Ge": "an error in a change of 0.36 eV, against a bar of 0.40 and 0.26 for predicting no change"}}, "notes": ["arsenic's chemical potential is against its layers as r²SCAN relaxed them, which lie much further apart than in grey arsenic", "every interface is clean and at 0 K; the search lets the outer 3 to 4 Å of each crystal mix, which for a reactive metal can take up most or all of the contact, as that may be only 11 Å thick", "the search is short and can miss the lowest arrangement, and the barriers have no image lowering or band bending", "the k-mesh is shifted to leave out the zone's centre, so states at a band's very edge aren't sampled; a negative barrier means that the Fermi level lies in the band, and its size is rough", "VASP supplied the band edges' small steps from the k-mesh to the true extrema, and the spin–orbit shift"], "electron_barrier_eV": 1.01, "hole_barrier_eV": 0.98, "hse06_band_gap_eV": 1.99, "interface_energy_J_per_m2": 0.71, "interface_energy_with_no_reservoir_J_per_m2": 0.71, "values_are": "means over the cells", "cells_without_a_result": 0, "barrier_standard_error_eV": 0.08, "barrier_standard_error_is": "from the 0.14 eV by which such a contact's cells usually scatter", "chemical_potentials_against_the_elements_eV": {"Al": -0.63, "As": -0.63, "Bi": 0.0}, "cells": [{"contact_face": "(0001)", "contact_strains_percent": [2.3, 0.2], "area_angstrom2": 91.1, "formula": "Al52As52Bi35", "electron_barrier_eV": 1.0, "hole_barrier_eV": 0.99, "interface_energy_J_per_m2": 0.66, "k_mesh": [4, 2, 1], "largest_force_eV_per_angstrom": 0.061, "relaxation_settled": true, "thickest_mixed_layer_angstrom": 0.0, "contact_atoms": 35, "contact_atoms_over_3.6_angstrom_from_the_semiconductors": 20, "structure_from_the_learned_potential": {"lattice_angstrom": [[-8.028, 0.0, 0.0], [-4.014, -11.353, 0.0], [0.524, 2.733, 41.662]], "species": ["Bi", "Bi", "Bi", "Bi", "Bi", "Bi", "Bi", "Bi", "Al", "Al", "Al", "Al", "As", "As", "As", "As", "As", "As", "As", "As", "Al", "Al", "Al", "Al", "Al", "Al", "Al", "Al", "As", "As", "As", "As", "Al", "As", "Al", "As", "Al", "As", "Al", "As", "Al", "As", "Al", "As", "Al", "As", "Al", "As", "Al", "As", "Al", "As", "Al", "As", "Al", "As", "Al", "As", "Al", "As", "Al", "As", "Al", "As", "Al", "As", "Al", "As", "Al", "As", "Al", "As", "Al", "As", "Al", "As", "Al", "As", "Al", "As", "Al", "As", "Al", "As", "Al", "As", "Al", "As", "As", "As", "As", "As", "Al", "Al", "Al", "Al", "Al", "Al", "Al", "As", "Al", "As", "As", "As", "As", "As", "As", "As", "Al", "Al", "Al", "Al", "Bi", "Bi", "Bi", "Bi", "Bi", "Bi", "Bi", "Bi", "Bi", "Bi", "Bi", "Bi", "Bi", "Bi", "Bi", "Bi", "Bi", "Bi", "Bi", "Bi", "Bi", "Bi", "Bi", "Bi", "Bi", "Bi", "Bi"], "cartesian_positions_angstrom": [[-5.989, -9.562, -14.653], [-5.994, -3.883, -14.636], [-10.054, -9.556, -14.642], [-2.012, -3.878, -14.641], [-8.021, -6.081, -14.597], [-4.003, -6.115, -14.564], [-4.013, -0.403, -14.582], [-8.018, -0.448, -14.586], [-6.008, -8.536, -12.052], [-6.012, -2.859, -12.044], [-10.031, -8.536, -12.046], [-1.998, -2.859, -12.045], [-8.019, -7.113, -12.011], [-4.005, -1.422, -12.003], [-4.005, -7.104, -11.972], [-8.019, -1.439, -11.983], [-6.015, -9.937, -10.04], [-6.017, -4.262, -10.036], [-2.003, -4.263, -10.037], [-10.032, -9.939, -10.037], [-8.023, -5.664, -10.033], [-4.01, 0.022, -10.024], [-4.011, -5.657, -10.007], [-8.024, 0.01, -10.018], [-2.004, -2.837, -8.024], [-6.019, -2.836, -8.024], [-6.02, -8.514, -8.025], [-10.03, -8.514, -8.024], [-8.025, -7.096, -8.035], [-4.011, -1.422, -8.035], [-4.011, -7.102, -8.024], [-8.025, -1.422, -8.025], [-8.028, -5.676, -6.021], [-10.034, -9.934, -6.021], [-4.014, -5.676, -6.021], [-6.021, -9.934, -6.021], [-4.014, 0.0, -6.021], [-6.021, -4.257, -6.021], [0.0, 0.0, -6.021], [-2.007, -4.257, -6.021], [-6.021, -2.838, -4.014], [-8.028, -7.095, -4.014], [-2.007, -2.838, -4.014], [-4.014, -7.095, -4.014], [-6.021, -8.514, -4.014], [-4.014, -1.419, -4.014], [-10.034, -8.514, -4.014], [-8.028, -1.419, -4.014], [-4.014, 0.0, -2.007], [-6.021, -4.257, -2.007], [0.0, 0.0, -2.007], [-2.007, -4.257, -2.007], [-4.014, -5.676, -2.007], [-6.021, -9.934, -2.007], [-8.028, -5.676, -2.007], [-10.034, -9.934, -2.007], [-6.021, -8.514, 0.0], [-4.014, -1.419, 0.0], [-10.034, -8.514, 0.0], [-8.028, -1.419, 0.0], [-2.007, -2.838, 0.0], [-4.014, -7.095, 0.0], [-6.021, -2.838, 0.0], [-8.028, -7.095, 0.0], [-4.014, -5.676, 2.007], [-6.021, -9.934, 2.007], [-8.028, -5.676, 2.007], [-10.034, -9.934, 2.007], [0.0, 0.0, 2.007], [-2.007, -4.257, 2.007], [-4.014, 0.0, 2.007], [-6.021, -4.257, 2.007], [-2.007, -2.838, 4.014], [-4.014, -7.095, 4.014], [-6.021, -2.838, 4.014], [-8.028, -7.095, 4.014], [-10.034, -8.514, 4.014], [-8.028, -1.419, 4.014], [-6.021, -8.514, 4.014], [-4.014, -1.419, 4.014], [0.0, 0.0, 6.021], [-2.007, -4.257, 6.021], [-4.014, 0.0, 6.021], [-6.021, -4.257, 6.021], [-8.028, -5.676, 6.021], [-10.034, -9.934, 6.021], [-4.014, -5.676, 6.021], [-6.021, -9.934, 6.021], [-4.03, -7.122, 8.004], [-8.04, -7.118, 8.032], [-8.019, -1.411, 8.041], [-4.004, -1.395, 8.042], [-2.001, -2.811, 7.995], [-6.008, -2.831, 8.037], [-6.031, -8.532, 8.038], [-10.054, -8.538, 8.039], [-3.995, -5.674, 9.966], [-8.015, -5.648, 9.999], [-4.008, 0.041, 10.048], [-2.007, -4.266, 9.954], [-8.089, -0.052, 10.091], [-6.005, -4.257, 10.052], [-10.079, -9.979, 10.058], [-6.001, -9.892, 10.107], [-7.96, -7.093, 11.982], [-4.114, -1.426, 11.992], [-3.864, -6.981, 12.025], [-8.227, -1.586, 12.051], [-9.972, -8.522, 12.02], [-2.267, -3.037, 12.047], [-6.119, -2.866, 12.091], [-5.905, -8.425, 12.113], [-3.145, -5.06, 13.956], [-8.05, -6.076, 14.559], [-3.881, -0.37, 14.565], [-8.055, -0.471, 14.585], [-10.021, -9.626, 14.588], [-5.936, -9.435, 14.691], [-6.007, -3.881, 14.684], [-3.453, -4.332, 17.886], [-7.46, -2.063, 17.92], [-7.48, -11.167, 18.011], [-3.473, -8.871, 17.918], [-7.477, -6.61, 17.961], [-8.855, -8.874, 19.519], [-4.794, -6.578, 19.499], [-8.844, -4.319, 19.498], [-4.813, -2.108, 19.518], [-4.79, -11.138, 19.528], [-10.176, -6.597, 22.012], [-6.178, -4.362, 22.002], [-2.174, -2.054, 22.016], [-10.164, -11.164, 22.042], [-6.198, -8.885, 22.023], [-7.517, -11.143, 23.646], [-3.512, -8.874, 23.556], [-7.536, -6.609, 23.614], [-3.519, -4.328, 23.578], [-7.535, -2.099, 23.57]]}, "structure_relaxed_in_r2scan": {"lattice_angstrom": [[-8.028, 0.0, 0.0], [-4.014, -11.353, 0.0], [0.506, 2.709, 41.625]], "species": ["Bi", "Bi", "Bi", "Bi", "Bi", "Bi", "Bi", "Bi", "Al", "Al", "Al", "Al", "As", "As", "As", "As", "As", "As", "As", "As", "Al", "Al", "Al", "Al", "Al", "Al", "Al", "Al", "As", "As", "As", "As", "Al", "As", "Al", "As", "Al", "As", "Al", "As", "Al", "As", "Al", "As", "Al", "As", "Al", "As", "Al", "As", "Al", "As", "Al", "As", "Al", "As", "Al", "As", "Al", "As", "Al", "As", "Al", "As", "Al", "As", "Al", "As", "Al", "As", "Al", "As", "Al", "As", "Al", "As", "Al", "As", "Al", "As", "Al", "As", "Al", "As", "Al", "As", "Al", "As", "As", "As", "As", "As", "Al", "Al", "Al", "Al", "Al", "Al", "Al", "As", "Al", "As", "As", "As", "As", "As", "As", "As", "Al", "Al", "Al", "Al", "Bi", "Bi", "Bi", "Bi", "Bi", "Bi", "Bi", "Bi", "Bi", "Bi", "Bi", "Bi", "Bi", "Bi", "Bi", "Bi", "Bi", "Bi", "Bi", "Bi", "Bi", "Bi", "Bi", "Bi", "Bi", "Bi", "Bi"], "cartesian_positions_angstrom": [[-5.967, -9.576, -14.659], [-6.009, -3.892, -14.653], [-10.079, -9.568, -14.651], [-2.008, -3.884, -14.651], [-8.026, -6.069, -14.594], [-4.002, -6.078, -14.541], [-4.015, -0.357, -14.577], [-8.016, -0.454, -14.563], [-6.012, -8.548, -12.067], [-6.014, -2.871, -12.061], [-10.034, -8.549, -12.062], [-2.003, -2.867, -12.06], [-8.024, -7.123, -12.013], [-4.01, -1.43, -12.012], [-4.01, -7.12, -11.967], [-8.022, -1.455, -11.967], [-6.017, -9.936, -10.04], [-6.016, -4.262, -10.037], [-2.006, -4.261, -10.038], [-10.031, -9.937, -10.036], [-8.025, -5.667, -10.04], [-4.011, 0.015, -10.032], [-4.011, -5.663, -10.011], [-8.024, 0.011, -10.018], [-2.004, -2.837, -8.032], [-6.02, -2.837, -8.031], [-6.021, -8.514, -8.032], [-10.03, -8.513, -8.031], [-8.025, -7.093, -8.033], [-4.012, -1.42, -8.033], [-4.012, -7.101, -8.021], [-8.026, -1.42, -8.022], [-8.028, -5.676, -6.021], [-10.034, -9.934, -6.021], [-4.014, -5.676, -6.021], [-6.021, -9.934, -6.021], [-4.014, 0.0, -6.021], [-6.021, -4.257, -6.021], [0.0, 0.0, -6.021], [-2.007, -4.257, -6.021], [-6.021, -2.838, -4.014], [-8.028, -7.095, -4.014], [-2.007, -2.838, -4.014], [-4.014, -7.095, -4.014], [-6.021, -8.514, -4.014], [-4.014, -1.419, -4.014], [-10.034, -8.514, -4.014], [-8.028, -1.419, -4.014], [-4.014, 0.0, -2.007], [-6.021, -4.257, -2.007], [0.0, 0.0, -2.007], [-2.007, -4.257, -2.007], [-4.014, -5.676, -2.007], [-6.021, -9.934, -2.007], [-8.028, -5.676, -2.007], [-10.034, -9.934, -2.007], [-6.021, -8.514, 0.0], [-4.014, -1.419, 0.0], [-10.034, -8.514, 0.0], [-8.028, -1.419, 0.0], [-2.007, -2.838, 0.0], [-4.014, -7.095, 0.0], [-6.021, -2.838, 0.0], [-8.028, -7.095, 0.0], [-4.014, -5.676, 2.007], [-6.021, -9.934, 2.007], [-8.028, -5.676, 2.007], [-10.034, -9.934, 2.007], [0.0, 0.0, 2.007], [-2.007, -4.257, 2.007], [-4.014, 0.0, 2.007], [-6.021, -4.257, 2.007], [-2.007, -2.838, 4.014], [-4.014, -7.095, 4.014], [-6.021, -2.838, 4.014], [-8.028, -7.095, 4.014], [-10.034, -8.514, 4.014], [-8.028, -1.419, 4.014], [-6.021, -8.514, 4.014], [-4.014, -1.419, 4.014], [0.0, 0.0, 6.021], [-2.007, -4.257, 6.021], [-4.014, 0.0, 6.021], [-6.021, -4.257, 6.021], [-8.028, -5.676, 6.021], [-10.034, -9.934, 6.021], [-4.014, -5.676, 6.021], [-6.021, -9.934, 6.021], [-4.028, -7.117, 8.0], [-8.037, -7.113, 8.029], [-8.022, -1.408, 8.039], [-4.008, -1.393, 8.041], [-2.004, -2.81, 8.002], [-6.013, -2.833, 8.05], [-6.029, -8.528, 8.043], [-10.052, -8.534, 8.045], [-3.998, -5.678, 9.973], [-8.015, -5.651, 10.007], [-4.004, 0.046, 10.049], [-2.007, -4.269, 9.952], [-8.082, -0.043, 10.09], [-6.006, -4.251, 10.07], [-10.073, -9.972, 10.058], [-5.998, -9.886, 10.106], [-7.978, -7.109, 11.977], [-4.098, -1.431, 11.984], [-3.877, -7.0, 12.02], [-8.219, -1.582, 12.036], [-9.982, -8.542, 12.047], [-2.248, -3.042, 12.05], [-6.111, -2.865, 12.133], [-5.926, -8.437, 12.128], [-3.117, -5.09, 13.941], [-8.056, -6.115, 14.568], [-3.892, -0.406, 14.565], [-8.092, -0.462, 14.564], [-10.022, -9.662, 14.608], [-5.965, -9.457, 14.701], [-5.983, -3.894, 14.731], [-3.459, -4.315, 17.849], [-7.448, -2.079, 17.852], [-7.493, -11.143, 17.986], [-3.491, -8.849, 17.876], [-7.495, -6.601, 17.943], [-8.875, -8.864, 19.523], [-4.804, -6.552, 19.491], [-8.845, -4.298, 19.489], [-4.817, -2.103, 19.51], [-4.785, -11.139, 19.491], [-10.156, -6.586, 21.987], [-6.168, -4.367, 22.004], [-2.173, -2.053, 22.017], [-10.154, -11.156, 22.044], [-6.188, -8.898, 22.01], [-7.502, -11.148, 23.677], [-3.499, -8.851, 23.554], [-7.514, -6.618, 23.632], [-3.5, -4.339, 23.594], [-7.526, -2.09, 23.594]]}}, {"contact_face": "(10-11)", "contact_strains_percent": [0.6, -4.1], "area_angstrom2": 113.9, "formula": "Al65As65Bi44", "electron_barrier_eV": 1.09, "hole_barrier_eV": 0.9, "interface_energy_J_per_m2": 0.74, "k_mesh": [4, 2, 1], "largest_force_eV_per_angstrom": 0.069, "relaxation_settled": true, "thickest_mixed_layer_angstrom": 0.0, "contact_atoms": 44, "contact_atoms_over_3.6_angstrom_from_the_semiconductors": 25, "structure_from_the_learned_potential": {"lattice_angstrom": [[-8.028, 5.676, 0.0], [-4.014, -11.353, 0.0], [-0.593, 5.284, 41.587]], "species": ["Bi", "Bi", "Bi", "Bi", "Bi", "Bi", "Bi", "Bi", "Bi", "Bi", "Al", "Al", "Al", "Al", "Al", "As", "As", "As", "As", "As", "As", "As", "As", "As", "As", "Al", "Al", "Al", "Al", "Al", "Al", "Al", "Al", "Al", "Al", "As", "As", "As", "As", "As", "Al", "As", "Al", "As", "Al", "As", "Al", "As", "Al", "As", "Al", "As", "Al", "As", "Al", "As", "Al", "As", "Al", "As", "Al", "As", "Al", "As", "Al", "As", "Al", "As", "Al", "As", "Al", "As", "Al", "As", "Al", "As", "Al", "As", "Al", "As", "Al", "As", "Al", "As", "Al", "As", "Al", "As", "Al", "As", "Al", "As", "Al", "As", "Al", "As", "Al", "As", "Al", "As", "Al", "As", "Al", "As", "Al", "As", "Al", "As", "Al", "As", "As", "As", "As", "As", "As", "Al", "Al", "Al", "Al", "Al", "Al", "Al", "Al", "Al", "Al", "As", "As", "As", "As", "As", "As", "As", "As", "As", "Al", "Al", "As", "Al", "Al", "Al", "Bi", "Bi", "Bi", "Bi", "Bi", "Bi", "Bi", "Bi", "Bi", "Bi", "Bi", "Bi", "Bi", "Bi", "Bi", "Bi", "Bi", "Bi", "Bi", "Bi", "Bi", "Bi", "Bi", "Bi", "Bi", "Bi", "Bi", "Bi", "Bi", "Bi", "Bi", "Bi", "Bi", "Bi"], "cartesian_positions_angstrom": [[-5.961, -9.57, -14.651], [-2.001, -3.874, -14.66], [-5.979, -3.856, -14.62], [-10.067, -3.867, -14.65], [-6.015, 1.821, -14.639], [-4.006, -0.392, -14.579], [-4.006, -6.103, -14.553], [-8.001, 5.207, -14.573], [-8.015, -6.042, -14.621], [-8.01, -0.409, -14.65], [-6.012, -8.532, -12.054], [-6.02, -2.843, -12.031], [-1.995, -2.862, -12.051], [-6.016, 2.819, -12.035], [-10.024, -2.859, -12.045], [-4.001, -1.423, -12.005], [-4.004, -7.104, -11.969], [-8.02, -7.103, -12.03], [-8.02, 4.238, -11.966], [-8.025, -1.427, -12.016], [-2.002, 1.421, -10.04], [-2.002, -4.263, -10.039], [-6.019, -4.26, -10.034], [-6.018, 1.407, -10.036], [-10.029, -4.267, -10.039], [-4.006, 0.022, -10.024], [-8.022, -5.668, -10.039], [-4.011, -5.652, -10.007], [-8.026, 0.002, -10.034], [-8.025, 5.693, -10.009], [-2.004, -2.838, -8.025], [-6.021, -8.511, -8.024], [-6.021, -2.835, -8.023], [-6.017, 2.837, -8.026], [-10.028, -2.84, -8.027], [-4.01, -1.421, -8.035], [-8.026, -7.096, -8.036], [-4.01, -7.102, -8.026], [-8.026, -1.419, -8.03], [-8.025, 4.253, -8.024], [-4.014, 0.0, -6.021], [-6.021, -4.257, -6.021], [-8.028, -5.676, -6.021], [-6.021, 1.419, -6.021], [0.0, 0.0, -6.021], [-2.007, -4.257, -6.021], [-4.014, -5.676, -6.021], [-6.021, -9.934, -6.021], [-8.028, 0.0, -6.021], [-10.034, -4.257, -6.021], [-6.021, -8.514, -4.014], [-4.014, -1.419, -4.014], [-6.021, -2.838, -4.014], [-8.028, -7.095, -4.014], [-10.034, -2.838, -4.014], [-8.028, 4.257, -4.014], [-2.007, -2.838, -4.014], [-4.014, -7.095, -4.014], [-6.021, 2.838, -4.014], [-8.028, -1.419, -4.014], [-4.014, -5.676, -2.007], [-2.007, 1.419, -2.007], [-4.014, 0.0, -2.007], [-6.021, -4.257, -2.007], [-8.028, 0.0, -2.007], [-10.034, -4.257, -2.007], [0.0, 0.0, -2.007], [-2.007, -4.257, -2.007], [-8.028, -5.676, -2.007], [-6.021, 1.419, -2.007], [-2.007, -2.838, 0.0], [-4.014, -7.095, 0.0], [-6.021, -8.514, 0.0], [-4.014, -1.419, 0.0], [-6.021, 2.838, 0.0], [-8.028, -1.419, 0.0], [-10.034, -2.838, 0.0], [-8.028, 4.257, 0.0], [-6.021, -2.838, 0.0], [-8.028, -7.095, 0.0], [0.0, 0.0, 2.007], [-2.007, -4.257, 2.007], [-4.014, -5.676, 2.007], [-2.007, 1.419, 2.007], [-8.028, -5.676, 2.007], [-6.021, 1.419, 2.007], [-8.028, 0.0, 2.007], [-10.034, -4.257, 2.007], [-4.014, 0.0, 2.007], [-6.021, -4.257, 2.007], [-10.034, -2.838, 4.014], [-8.028, 4.257, 4.014], [-2.007, -2.838, 4.014], [-4.014, -7.095, 4.014], [-6.021, -2.838, 4.014], [-8.028, -7.095, 4.014], [-6.021, 2.838, 4.014], [-8.028, -1.419, 4.014], [-6.021, -8.514, 4.014], [-4.014, -1.419, 4.014], [-8.028, 0.0, 6.021], [-10.034, -4.257, 6.021], [0.0, 0.0, 6.021], [-2.007, -4.257, 6.021], [-4.014, 0.0, 6.021], [-6.021, -4.257, 6.021], [-8.028, -5.676, 6.021], [-6.021, 1.419, 6.021], [-4.014, -5.676, 6.021], [-2.007, 1.419, 6.021], [-8.024, 4.249, 8.021], [-8.039, -1.424, 8.021], [-8.028, -7.107, 8.033], [-4.008, -1.412, 8.041], [-4.023, -7.084, 8.034], [-10.051, -2.83, 8.01], [-6.019, -2.819, 8.02], [-1.998, -2.834, 8.026], [-6.03, 2.824, 8.04], [-6.019, -8.531, 8.049], [-8.036, -5.612, 9.986], [-8.018, 5.589, 10.083], [-8.062, -0.013, 10.028], [-4.016, 0.017, 10.052], [-4.005, -5.608, 10.005], [-10.074, -4.269, 9.985], [-6.048, 1.382, 10.053], [-1.982, 1.379, 10.058], [-6.019, -4.224, 10.041], [-1.991, -4.225, 10.059], [-8.042, -7.131, 11.894], [-8.105, -1.507, 11.986], [-4.036, -7.056, 11.962], [-4.011, -1.448, 12.035], [-6.08, 2.865, 12.008], [-6.021, -8.512, 12.031], [-7.984, 4.373, 12.19], [-10.146, -2.915, 12.016], [-1.912, -2.768, 12.058], [-6.057, -2.871, 12.093], [-10.847, -4.637, 14.141], [-7.963, -0.327, 14.49], [-8.165, -6.321, 14.502], [-3.744, -0.405, 14.586], [-4.075, -5.996, 14.523], [-5.753, 1.847, 14.633], [-2.002, -3.827, 14.637], [-5.94, -9.352, 14.69], [-6.292, -3.925, 14.671], [-9.791, -2.459, 16.032], [-4.288, -7.388, 18.072], [-8.446, -4.335, 18.161], [-4.336, 2.117, 18.029], [-4.343, -2.6, 17.932], [-8.286, 5.009, 17.955], [-8.328, 0.328, 18.082], [-6.928, -2.09, 19.584], [-2.986, -5.038, 19.537], [-11.088, -4.15, 19.692], [-6.971, 2.628, 19.561], [-6.968, -7.086, 19.598], [-2.906, -0.417, 19.486], [-1.928, 2.357, 22.065], [-5.801, 5.063, 22.133], [-5.791, 0.361, 22.071], [-5.861, -4.308, 22.03], [-9.84, 3.186, 22.04], [-9.858, -1.561, 22.029], [-8.466, -3.97, 23.626], [-4.49, -6.756, 23.52], [-8.497, 5.453, 23.543], [-8.466, 0.665, 23.547], [-4.502, 2.609, 23.715], [-4.456, -2.092, 23.578]]}, "structure_relaxed_in_r2scan": {"lattice_angstrom": [[-8.028, 5.676, 0.0], [-4.014, -11.353, 0.0], [-0.564, 5.281, 41.517]], "species": ["Bi", "Bi", "Bi", "Bi", "Bi", "Bi", "Bi", "Bi", "Bi", "Bi", "Al", "Al", "Al", "Al", "Al", "As", "As", "As", "As", "As", "As", "As", "As", "As", "As", "Al", "Al", "Al", "Al", "Al", "Al", "Al", "Al", "Al", "Al", "As", "As", "As", "As", "As", "Al", "As", "Al", "As", "Al", "As", "Al", "As", "Al", "As", "Al", "As", "Al", "As", "Al", "As", "Al", "As", "Al", "As", "Al", "As", "Al", "As", "Al", "As", "Al", "As", "Al", "As", "Al", "As", "Al", "As", "Al", "As", "Al", "As", "Al", "As", "Al", "As", "Al", "As", "Al", "As", "Al", "As", "Al", "As", "Al", "As", "Al", "As", "Al", "As", "Al", "As", "Al", "As", "Al", "As", "Al", "As", "Al", "As", "Al", "As", "Al", "As", "As", "As", "As", "As", "As", "Al", "Al", "Al", "Al", "Al", "Al", "Al", "Al", "Al", "Al", "As", "As", "As", "As", "As", "As", "As", "As", "As", "Al", "Al", "As", "Al", "Al", "Al", "Bi", "Bi", "Bi", "Bi", "Bi", "Bi", "Bi", "Bi", "Bi", "Bi", "Bi", "Bi", "Bi", "Bi", "Bi", "Bi", "Bi", "Bi", "Bi", "Bi", "Bi", "Bi", "Bi", "Bi", "Bi", "Bi", "Bi", "Bi", "Bi", "Bi", "Bi", "Bi", "Bi", "Bi"], "cartesian_positions_angstrom": [[-5.967, -9.576, -14.651], [-1.981, -3.89, -14.675], [-5.998, -3.848, -14.631], [-10.065, -3.881, -14.669], [-6.035, 1.814, -14.658], [-4.007, -0.362, -14.565], [-4.01, -6.058, -14.529], [-8.002, 5.227, -14.541], [-8.006, -6.03, -14.618], [-7.997, -0.415, -14.617], [-6.018, -8.535, -12.062], [-6.021, -2.847, -12.04], [-2.0, -2.869, -12.066], [-6.013, 2.812, -12.052], [-10.028, -2.873, -12.062], [-4.003, -1.432, -12.002], [-4.005, -7.12, -11.967], [-8.023, -7.108, -12.026], [-8.022, 4.22, -11.947], [-8.03, -1.444, -11.99], [-2.002, 1.422, -10.04], [-2.004, -4.261, -10.041], [-6.017, -4.261, -10.036], [-6.015, 1.409, -10.038], [-10.03, -4.267, -10.04], [-4.005, 0.016, -10.024], [-8.022, -5.671, -10.04], [-4.009, -5.659, -10.009], [-8.026, 0.006, -10.028], [-8.026, 5.69, -10.006], [-2.005, -2.838, -8.031], [-6.021, -8.512, -8.03], [-6.02, -2.836, -8.03], [-6.016, 2.837, -8.033], [-10.029, -2.84, -8.033], [-4.012, -1.421, -8.03], [-8.026, -7.094, -8.034], [-4.011, -7.102, -8.022], [-8.026, -1.42, -8.026], [-8.025, 4.252, -8.018], [-4.014, 0.0, -6.021], [-6.021, -4.257, -6.021], [-8.028, -5.676, -6.021], [-6.021, 1.419, -6.021], [0.0, 0.0, -6.021], [-2.007, -4.257, -6.021], [-4.014, -5.676, -6.021], [-6.021, -9.934, -6.021], [-8.028, 0.0, -6.021], [-10.034, -4.257, -6.021], [-6.021, -8.514, -4.014], [-4.014, -1.419, -4.014], [-6.021, -2.838, -4.014], [-8.028, -7.095, -4.014], [-10.034, -2.838, -4.014], [-8.028, 4.257, -4.014], [-2.007, -2.838, -4.014], [-4.014, -7.095, -4.014], [-6.021, 2.838, -4.014], [-8.028, -1.419, -4.014], [-4.014, -5.676, -2.007], [-2.007, 1.419, -2.007], [-4.014, 0.0, -2.007], [-6.021, -4.257, -2.007], [-8.028, 0.0, -2.007], [-10.034, -4.257, -2.007], [0.0, 0.0, -2.007], [-2.007, -4.257, -2.007], [-8.028, -5.676, -2.007], [-6.021, 1.419, -2.007], [-2.007, -2.838, 0.0], [-4.014, -7.095, 0.0], [-6.021, -8.514, 0.0], [-4.014, -1.419, 0.0], [-6.021, 2.838, 0.0], [-8.028, -1.419, 0.0], [-10.034, -2.838, 0.0], [-8.028, 4.257, 0.0], [-6.021, -2.838, 0.0], [-8.028, -7.095, 0.0], [0.0, 0.0, 2.007], [-2.007, -4.257, 2.007], [-4.014, -5.676, 2.007], [-2.007, 1.419, 2.007], [-8.028, -5.676, 2.007], [-6.021, 1.419, 2.007], [-8.028, 0.0, 2.007], [-10.034, -4.257, 2.007], [-4.014, 0.0, 2.007], [-6.021, -4.257, 2.007], [-10.034, -2.838, 4.014], [-8.028, 4.257, 4.014], [-2.007, -2.838, 4.014], [-4.014, -7.095, 4.014], [-6.021, -2.838, 4.014], [-8.028, -7.095, 4.014], [-6.021, 2.838, 4.014], [-8.028, -1.419, 4.014], [-6.021, -8.514, 4.014], [-4.014, -1.419, 4.014], [-8.028, 0.0, 6.021], [-10.034, -4.257, 6.021], [0.0, 0.0, 6.021], [-2.007, -4.257, 6.021], [-4.014, 0.0, 6.021], [-6.021, -4.257, 6.021], [-8.028, -5.676, 6.021], [-6.021, 1.419, 6.021], [-4.014, -5.676, 6.021], [-2.007, 1.419, 6.021], [-8.027, 4.253, 8.023], [-8.04, -1.425, 8.021], [-8.03, -7.107, 8.033], [-4.009, -1.413, 8.036], [-4.027, -7.086, 8.033], [-10.054, -2.831, 8.016], [-6.02, -2.82, 8.025], [-2.0, -2.834, 8.03], [-6.032, 2.827, 8.041], [-6.02, -8.532, 8.055], [-8.041, -5.615, 9.994], [-8.022, 5.574, 10.101], [-8.06, -0.007, 10.024], [-4.015, 0.018, 10.046], [-4.012, -5.617, 10.008], [-10.081, -4.271, 9.993], [-6.043, 1.385, 10.047], [-1.98, 1.38, 10.064], [-6.024, -4.23, 10.04], [-1.997, -4.234, 10.055], [-8.054, -7.129, 11.911], [-8.102, -1.509, 11.98], [-4.057, -7.064, 11.97], [-4.007, -1.478, 11.999], [-6.087, 2.852, 12.016], [-6.04, -8.527, 12.056], [-7.996, 4.356, 12.214], [-10.146, -2.9, 12.021], [-1.909, -2.796, 12.059], [-6.055, -2.879, 12.093], [-10.845, -4.581, 14.16], [-7.964, -0.344, 14.49], [-8.21, -6.248, 14.492], [-3.734, -0.496, 14.559], [-4.119, -6.022, 14.548], [-5.695, 1.8, 14.635], [-2.023, -3.851, 14.654], [-5.977, -9.408, 14.711], [-6.303, -3.893, 14.688], [-9.794, -2.445, 16.05], [-4.334, -7.331, 18.004], [-8.379, -4.322, 18.085], [-4.302, 2.109, 18.006], [-4.339, -2.597, 17.871], [-8.272, 4.999, 17.891], [-8.324, 0.382, 18.025], [-6.924, -2.066, 19.544], [-2.985, -5.039, 19.518], [-11.054, -4.136, 19.6], [-6.954, 2.632, 19.558], [-6.955, -7.119, 19.633], [-2.89, -0.444, 19.472], [-1.914, 2.375, 22.05], [-5.805, 5.081, 22.119], [-5.772, 0.373, 22.081], [-5.872, -4.286, 21.987], [-9.828, 3.204, 22.021], [-9.854, -1.538, 21.991], [-8.483, -3.966, 23.642], [-4.481, -6.728, 23.513], [-8.492, 5.462, 23.534], [-8.465, 0.659, 23.563], [-4.493, 2.617, 23.742], [-4.445, -2.121, 23.595]]}}, {"contact_face": "(01-12)", "contact_strains_percent": [7.0, -4.0], "area_angstrom2": 91.1, "formula": "Al60As60Bi40", "electron_barrier_eV": 0.95, "hole_barrier_eV": 1.04, "interface_energy_J_per_m2": 0.74, "k_mesh": [4, 2, 1], "largest_force_eV_per_angstrom": 0.103, "relaxation_settled": true, "thickest_mixed_layer_angstrom": 0.0, "contact_atoms": 40, "contact_atoms_over_3.6_angstrom_from_the_semiconductors": 24, "structure_from_the_learned_potential": {"lattice_angstrom": [[4.014, 5.676, 0.0], [-12.041, 5.676, 0.0], [0.924, 1.423, 46.597]], "species": ["Bi", "Bi", "Bi", "Bi", "Bi", "Bi", "Bi", "Bi", "As", "As", "As", "As", "Al", "Al", "Al", "Al", "Al", "Al", "Al", "Al", "As", "As", "As", "As", "As", "As", "As", "As", "Al", "Al", "Al", "Al", "Al", "Al", "Al", "Al", "As", "As", "As", "As", "Al", "As", "Al", "As", "Al", "As", "Al", "As", "Al", "As", "Al", "As", "Al", "As", "Al", "As", "Al", "As", "Al", "As", "Al", "As", "Al", "As", "Al", "As", "Al", "As", "Al", "As", "Al", "As", "Al", "As", "Al", "As", "Al", "As", "Al", "As", "Al", "As", "Al", "As", "Al", "As", "Al", "As", "Al", "As", "Al", "As", "Al", "As", "Al", "As", "As", "As", "As", "As", "Al", "Al", "Al", "Al", "Al", "Al", "Al", "Al", "As", "As", "As", "As", "As", "As", "As", "As", "Al", "Al", "Al", "Al", "Al", "Al", "Al", "Al", "As", "As", "As", "As", "Bi", "Bi", "Bi", "Bi", "Bi", "Bi", "Bi", "Bi", "Bi", "Bi", "Bi", "Bi", "Bi", "Bi", "Bi", "Bi", "Bi", "Bi", "Bi", "Bi", "Bi", "Bi", "Bi", "Bi", "Bi", "Bi", "Bi", "Bi", "Bi", "Bi", "Bi", "Bi"], "cartesian_positions_angstrom": [[0.147, 5.177, -16.757], [1.314, 1.332, -16.963], [-4.453, 4.391, -16.645], [-5.87, 8.211, -16.571], [-7.333, 5.523, -16.871], [3.766, 4.403, -16.49], [-1.996, 7.414, -16.718], [-1.52, 2.621, -16.763], [-5.953, 7.16, -13.954], [-1.933, 1.514, -14.052], [-10.082, 7.101, -14.099], [-2.055, 6.954, -13.968], [-8.012, 5.841, -14.027], [0.09, 5.77, -14.003], [-4.079, 5.568, -14.024], [-0.016, -0.022, -13.96], [-1.968, 2.862, -12.037], [-5.987, 8.588, -11.986], [-10.041, 8.498, -12.067], [-2.043, 8.5, -12.049], [-8.001, 4.308, -12.096], [0.039, 4.272, -12.06], [-4.034, 4.19, -12.022], [-8.04, 9.899, -11.999], [-6.0, 7.108, -10.029], [-1.989, 1.435, -10.032], [-2.02, 7.074, -10.049], [-10.039, 7.083, -10.051], [-8.013, 5.7, -10.045], [0.02, 5.692, -10.042], [-8.033, 11.345, -10.012], [-4.022, 5.655, -10.032], [-2.002, 2.843, -8.02], [-6.01, 8.521, -8.016], [-10.037, 8.508, -8.033], [-2.012, 8.504, -8.033], [0.005, 4.264, -8.04], [-8.018, 4.264, -8.045], [-4.018, 4.246, -8.028], [-8.027, 9.922, -8.018], [-8.028, 5.676, -6.021], [-6.021, 7.095, -6.021], [-4.014, 5.676, -6.021], [-2.007, 7.095, -6.021], [-12.041, 5.676, -6.021], [-10.034, 7.095, -6.021], [0.0, 5.676, -6.021], [-2.007, 1.419, -6.021], [-6.021, 8.514, -4.014], [-8.028, 4.257, -4.014], [-6.021, 2.838, -4.014], [-4.014, 4.257, -4.014], [-10.034, 8.514, -4.014], [-8.028, 9.934, -4.014], [-2.007, 2.838, -4.014], [0.0, 4.257, -4.014], [-8.028, 5.676, -2.007], [-6.021, 7.095, -2.007], [-4.014, 5.676, -2.007], [-2.007, 7.095, -2.007], [0.0, 0.0, -2.007], [-10.034, 7.095, -2.007], [0.0, 5.676, -2.007], [-2.007, 1.419, -2.007], [-6.021, 8.514, 0.0], [-8.028, 4.257, 0.0], [-6.021, 2.838, 0.0], [-4.014, 4.257, 0.0], [-10.034, 8.514, 0.0], [-8.028, 9.934, 0.0], [-2.007, 2.838, 0.0], [0.0, 4.257, 0.0], [-8.028, 5.676, 2.007], [-6.021, 7.095, 2.007], [-4.014, 5.676, 2.007], [-2.007, 7.095, 2.007], [-12.041, 5.676, 2.007], [-10.034, 7.095, 2.007], [0.0, 5.676, 2.007], [-2.007, 1.419, 2.007], [-6.021, 8.514, 4.014], [-8.028, 4.257, 4.014], [-6.021, 2.838, 4.014], [-4.014, 4.257, 4.014], [2.007, 2.838, 4.014], [-8.028, 9.934, 4.014], [-2.007, 2.838, 4.014], [0.0, 4.257, 4.014], [-8.028, 5.676, 6.021], [-6.021, 7.095, 6.021], [-4.014, 5.676, 6.021], [-2.007, 7.095, 6.021], [-12.041, 5.676, 6.021], [-10.034, 7.095, 6.021], [0.0, 5.676, 6.021], [-2.007, 1.419, 6.021], [-0.005, 4.246, 8.017], [-8.037, 4.245, 8.027], [-8.024, 9.94, 8.046], [-4.014, 4.264, 8.041], [-2.015, 2.832, 8.032], [-6.03, 8.502, 8.035], [-2.007, 8.52, 8.021], [-10.031, 8.522, 8.014], [-0.017, 5.67, 10.007], [-8.022, 11.374, 10.047], [-8.046, 5.651, 10.034], [-4.005, 5.69, 10.046], [-2.021, 1.405, 10.05], [-10.022, 7.106, 10.024], [-6.045, 7.072, 10.053], [-2.001, 7.11, 10.034], [-0.031, 4.22, 11.99], [-8.019, 9.98, 12.096], [-8.065, 4.184, 12.026], [-3.993, 4.272, 12.065], [-6.075, 8.496, 12.054], [-2.032, 2.822, 12.065], [-10.019, 8.588, 11.976], [-1.985, 8.537, 12.038], [-0.032, 5.652, 13.948], [-0.002, 0.157, 14.029], [-8.116, 5.566, 14.025], [-3.943, 5.764, 14.017], [-2.071, 1.422, 14.095], [-6.087, 6.947, 13.979], [-9.99, 7.16, 13.941], [-1.951, 7.184, 14.05], [2.124, 2.515, 16.556], [-4.493, 10.06, 16.664], [1.271, 6.989, 16.941], [-3.899, 5.183, 16.776], [-6.05, 7.408, 16.72], [-5.56, 2.615, 16.744], [-0.281, 4.383, 16.459], [0.646, -0.173, 16.861], [2.679, 2.804, 20.035], [-2.282, 1.487, 20.152], [-3.305, 5.668, 20.118], [-8.286, 4.311, 20.08], [-0.733, 4.081, 20.087], [-1.799, 8.268, 20.067], [-6.781, 6.916, 20.145], [4.203, 5.41, 20.053], [4.676, 5.678, 23.33], [-0.353, 4.264, 23.238], [-1.327, 8.539, 23.331], [-6.331, 7.113, 23.267], [1.218, 6.872, 23.324], [-3.775, 5.474, 23.329], [-4.795, 9.737, 23.321], [2.209, 2.619, 23.208], [2.694, 2.898, 26.425], [1.668, 7.08, 26.498], [-3.285, 5.741, 26.523], [-4.344, 9.917, 26.531], [-0.823, 3.995, 26.539], [-1.774, 8.345, 26.483], [-6.857, 6.858, 26.543], [4.244, 5.491, 26.476]]}, "structure_relaxed_in_r2scan": {"lattice_angstrom": [[4.014, 5.676, 0.0], [-12.041, 5.676, 0.0], [0.971, 1.427, 46.817]], "species": ["Bi", "Bi", "Bi", "Bi", "Bi", "Bi", "Bi", "Bi", "As", "As", "As", "As", "Al", "Al", "Al", "Al", "Al", "Al", "Al", "Al", "As", "As", "As", "As", "As", "As", "As", "As", "Al", "Al", "Al", "Al", "Al", "Al", "Al", "Al", "As", "As", "As", "As", "Al", "As", "Al", "As", "Al", "As", "Al", "As", "Al", "As", "Al", "As", "Al", "As", "Al", "As", "Al", "As", "Al", "As", "Al", "As", "Al", "As", "Al", "As", "Al", "As", "Al", "As", "Al", "As", "Al", "As", "Al", "As", "Al", "As", "Al", "As", "Al", "As", "Al", "As", "Al", "As", "Al", "As", "Al", "As", "Al", "As", "Al", "As", "Al", "As", "As", "As", "As", "As", "Al", "Al", "Al", "Al", "Al", "Al", "Al", "Al", "As", "As", "As", "As", "As", "As", "As", "As", "Al", "Al", "Al", "Al", "Al", "Al", "Al", "Al", "As", "As", "As", "As", "Bi", "Bi", "Bi", "Bi", "Bi", "Bi", "Bi", "Bi", "Bi", "Bi", "Bi", "Bi", "Bi", "Bi", "Bi", "Bi", "Bi", "Bi", "Bi", "Bi", "Bi", "Bi", "Bi", "Bi", "Bi", "Bi", "Bi", "Bi", "Bi", "Bi", "Bi", "Bi"], "cartesian_positions_angstrom": [[0.08, 5.148, -16.757], [1.362, 1.444, -16.984], [-4.501, 4.444, -16.629], [-5.852, 8.196, -16.542], [-7.377, 5.475, -16.837], [3.838, 4.463, -16.592], [-2.056, 7.415, -16.65], [-1.531, 2.507, -16.789], [-5.938, 7.18, -13.911], [-1.932, 1.494, -14.039], [-10.076, 7.091, -14.069], [-2.058, 6.925, -13.922], [-7.992, 5.86, -14.033], [0.085, 5.747, -14.026], [-4.095, 5.561, -14.007], [-0.002, -0.036, -13.995], [-1.956, 2.874, -12.046], [-5.973, 8.61, -11.963], [-10.03, 8.488, -12.058], [-2.05, 8.505, -12.042], [-7.988, 4.331, -12.086], [0.054, 4.274, -12.05], [-4.033, 4.18, -12.001], [-8.039, 9.904, -12.001], [-5.993, 7.116, -10.016], [-1.988, 1.44, -10.041], [-2.018, 7.072, -10.045], [-10.035, 7.085, -10.038], [-8.007, 5.708, -10.047], [0.022, 5.692, -10.051], [-8.033, 11.35, -10.024], [-4.022, 5.654, -10.031], [-2.0, 2.843, -8.028], [-6.01, 8.526, -8.014], [-10.035, 8.511, -8.034], [-2.011, 8.503, -8.037], [0.007, 4.268, -8.036], [-8.016, 4.27, -8.039], [-4.017, 4.246, -8.019], [-8.027, 9.93, -8.019], [-8.028, 5.676, -6.021], [-6.021, 7.095, -6.021], [-4.014, 5.676, -6.021], [-2.007, 7.095, -6.021], [-12.041, 5.676, -6.021], [-10.034, 7.095, -6.021], [0.0, 5.676, -6.021], [-2.007, 1.419, -6.021], [-6.021, 8.514, -4.014], [-8.028, 4.257, -4.014], [-6.021, 2.838, -4.014], [-4.014, 4.257, -4.014], [-10.034, 8.514, -4.014], [-8.028, 9.934, -4.014], [-2.007, 2.838, -4.014], [0.0, 4.257, -4.014], [-8.028, 5.676, -2.007], [-6.021, 7.095, -2.007], [-4.014, 5.676, -2.007], [-2.007, 7.095, -2.007], [0.0, 0.0, -2.007], [-10.034, 7.095, -2.007], [0.0, 5.676, -2.007], [-2.007, 1.419, -2.007], [-6.021, 8.514, 0.0], [-8.028, 4.257, 0.0], [-6.021, 2.838, 0.0], [-4.014, 4.257, 0.0], [-10.034, 8.514, 0.0], [-8.028, 9.934, 0.0], [-2.007, 2.838, 0.0], [0.0, 4.257, 0.0], [-8.028, 5.676, 2.007], [-6.021, 7.095, 2.007], [-4.014, 5.676, 2.007], [-2.007, 7.095, 2.007], [-12.041, 5.676, 2.007], [-10.034, 7.095, 2.007], [0.0, 5.676, 2.007], [-2.007, 1.419, 2.007], [-6.021, 8.514, 4.014], [-8.028, 4.257, 4.014], [-6.021, 2.838, 4.014], [-4.014, 4.257, 4.014], [2.007, 2.838, 4.014], [-8.028, 9.934, 4.014], [-2.007, 2.838, 4.014], [0.0, 4.257, 4.014], [-8.028, 5.676, 6.021], [-6.021, 7.095, 6.021], [-4.014, 5.676, 6.021], [-2.007, 7.095, 6.021], [-12.041, 5.676, 6.021], [-10.034, 7.095, 6.021], [0.0, 5.676, 6.021], [-2.007, 1.419, 6.021], [-0.006, 4.251, 8.01], [-8.038, 4.244, 8.013], [-8.024, 9.942, 8.034], [-4.014, 4.27, 8.035], [-2.015, 2.836, 8.027], [-6.032, 8.502, 8.036], [-2.006, 8.521, 8.021], [-10.031, 8.525, 8.009], [-0.019, 5.673, 10.006], [-8.02, 11.379, 10.037], [-8.05, 5.651, 10.022], [-4.003, 5.693, 10.049], [-2.021, 1.405, 10.022], [-10.021, 7.11, 10.002], [-6.046, 7.068, 10.042], [-1.999, 7.116, 10.027], [-0.03, 4.221, 11.971], [-8.009, 9.996, 12.07], [-8.066, 4.176, 11.983], [-3.977, 4.275, 12.052], [-6.079, 8.499, 12.04], [-2.021, 2.811, 12.035], [-10.008, 8.606, 11.943], [-1.975, 8.552, 12.026], [-0.025, 5.641, 13.948], [0.01, 0.175, 14.006], [-8.136, 5.543, 13.992], [-3.941, 5.76, 14.019], [-2.068, 1.412, 14.034], [-6.098, 6.918, 13.926], [-9.976, 7.166, 13.875], [-1.949, 7.173, 14.008], [2.136, 2.501, 16.49], [-4.518, 10.126, 16.593], [1.306, 7.075, 16.936], [-3.948, 5.177, 16.783], [-6.091, 7.423, 16.644], [-5.567, 2.524, 16.753], [-0.225, 4.427, 16.512], [0.622, -0.225, 16.79], [2.633, 2.756, 20.08], [-2.294, 1.486, 20.166], [-3.312, 5.651, 20.189], [-8.314, 4.27, 20.18], [-0.732, 4.107, 20.127], [-1.796, 8.284, 20.133], [-6.801, 6.904, 20.204], [4.168, 5.393, 20.093], [4.657, 5.646, 23.354], [-0.362, 4.242, 23.306], [-1.354, 8.536, 23.426], [-6.365, 7.104, 23.338], [1.211, 6.894, 23.416], [-3.773, 5.503, 23.402], [-4.777, 9.75, 23.367], [2.224, 2.637, 23.242], [2.685, 2.876, 26.535], [1.639, 7.068, 26.546], [-3.282, 5.736, 26.596], [-4.358, 9.885, 26.631], [-0.827, 4.014, 26.599], [-1.757, 8.368, 26.596], [-6.885, 6.842, 26.641], [4.246, 5.513, 26.508]]}}], "run_times": ["structure search with the learned potential PET-MAD, 3 runs (139 to 174 atoms): 472 to 735 s each on 16 vCPUs (AMD EPYC, Intel Xeon).", "r²SCAN relaxation in our DFT code, 3 runs (139 to 174 atoms): 131 to 220 s each on 16 vCPUs (AMD EPYC).", "r²SCAN single point in our DFT code (139 atoms): 625 s on 16 vCPUs (AMD EPYC).", "r²SCAN single point in our DFT code (174 atoms): 114 s on 60 vCPUs (Intel Xeon).", "r²SCAN single point in our DFT code (160 atoms): 312 s on 16 vCPUs (AMD EPYC)."]}